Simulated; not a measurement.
{"material": "A free film of monoclinic (P2₁/c) HfO2 with (100) faces, 6 layers of cations thick, at its crystal's own lattice, with 1 × (O replaced by NH) on each face of the cell", "series": ["A free film of monoclinic (P2₁/c) HfO2 with (100) faces, 6 layers of cations thick, at its crystal's own lattice, with both faces ended alike. What changes is the ending.", "A free film of HfO2 with faces that come from the fluorite cube's {100}, 6 layers of cations thick, at its crystal's own lattice, with 1 × (O replaced by NH) on each face of the cell. What changes is the phase and its face.", "A free film of a compound in the phase monoclinic (P2₁/c) with (100) faces, 6 layers of cations thick, at its crystal's own lattice, with 1 × (O replaced by NH) on each face of the cell. What changes is the compound.", "A free film of monoclinic (P2₁/c) HfO2 with (100) faces, 6 layers of cations thick, at its crystal's own lattice, with n × (O replaced by NH) on each face of the cell. What changes is the number n."], "method": "Plane-wave PAW DFT in VASP 6.6.1, with static nuclei and a 600 eV cutoff, on a neutral periodic film of Hf12O22N2H2 with 14 Å of vacuum and a dipole correction. It was cut from the crystal's r²SCAN+rVV10 structure (indexed on a cell of 5.087, 5.183 and 5.249 Å at 90.0°, 99.3° and 90.0°), with a face of 5.183 × 5.249 Å at 90.0°. Energies are on a 2×2 k-mesh that is shifted off Γ. Levels are on a 2×2 one with Γ, which can miss a band's edge, and so are HSE06's energies, as differences from r²SCAN+rVV10's. One-shot HSE06 is HSE06's energy and levels on r²SCAN+rVV10's orbitals, without self-consistency. There is no vibrational energy, substrate or electrode. The learned potential PET-MAD, with an electrostatic term of ours, relaxed 809 arrangements of a face on 2 cuts of the crystal, with the inside held, and then 64 whole films. It also relaxed 1 start made from the forms that like films take at another thickness or strain, in a smaller cell or in a like compound. With steps from PET-MAD, r²SCAN+rVV10 relaxed 3 structures, and this is the lowest that keeps the phase. The others ended +0.08 and +0.08 eV from it. No larger cell was searched, and no other phase unless this film or a like one fell into it. Every atom was free, with no symmetry. The other functionals' values are single points on that structure and on its crystal's. By our own marks, a film keeps its phase if at most a twentieth of its middle layers' bonds break, as few are new, and as vectors they lie within 0.42 Å of the crystal's on average. A bond that moves by over 1.2 Å counts as broken.", "known_errors": ["We have no measured energy for this sort of ending.", "The crystals' ionisation energies in HSE06, one-shot or self-consistent, against 9 from photoemission on oxides and GaN: 7% off on average (our mark is 10%), and 3 are too large in size; the changes between them are 71% off (mark 50%), and 24 of 27 go the right way. This missed our marks.", "A search with twice the effort, from another seed, found a lower form, by over 0.02 J/m², in 3 of 34 films with an ending or moved ions that keep their phase. The largest gain was 0.09 J/m², or 8% of their mean surface energy.", "The records give the forms so found, but a film with no such start may have missed as much.", "With hydrogen on the faces, the levels depend on which of several nearly tied arrangements is lowest. In 33 of our first 94 watered films with several forms, those within 0.1 eV of each other differed by over 0.5 eV in the vacuum's step, and by up to 1.9 eV, or 30% of an ionisation energy.", "In PBEsol, Quantum ESPRESSO's energies for each area differ from VASP's by 1.1% on average, in 82 of our bare films.", "On average over the 348 of our bare HfO2 films that had both, one-shot HSE06 differs from self-consistent HSE06 by 0.3% in the energy for each area, +0.05 eV (+0.6%) in the ionisation energy and +0.13 eV (+2.5%) in the gap.", "Another code, our DFT code, with its own PAW files, puts the polar, antipolar and tetragonal crystals' r²SCAN+rVV10 energies over the monoclinic's within 2.1 meV per cation of VASP's, and within 3.5%."], "thickness_at_the_crystal's_density_nm": 1.51, "r²SCAN+rVV10_phase": "Of the 40 bonds that its middle has as cut, it has broken 0, and it has made 0 new. As vectors they lie 0.03 Å from the crystal's. The coordination there is 6.8. So it keeps its phase.", "energies": {"about": "The film's energy over that of its crystal and the gases, for the area of its two faces, so it's their mean. The cell takes up 2 NH3 and gives off 2 H2O, as free molecules at 0 K.", "surface_energy_J_per_m2": {"r²SCAN+rVV10": 2.857, "r²SCAN": 2.642, "PBEsol": 2.372, "LDA": 2.566, "one-shot HSE06": 2.408, "HSE06": 2.403, "spread_as_percent_of_the_main_value": 17}, "the_compound's_usual_phase": "monoclinic (P2₁/c)", "the_film's_energy_over_that_phase's_crystal_and_the_gases_meV_per_cation": {"r²SCAN+rVV10": 808.4, "r²SCAN": 747.7, "PBEsol": 671.2, "LDA": 726.2, "one-shot HSE06": 681.5, "HSE06": 679.9}, "coverage": "3.68 × (O replaced by NH) per nm²", "energy_of_the_change_from_the_bare_film_eV": {"for": "each (O replaced by NH)", "r²SCAN+rVV10": 1.112, "r²SCAN": 1.15, "PBEsol": 0.946, "LDA": 0.902, "one-shot HSE06": 0.989, "HSE06": 0.986, "methods_agree_on_the_sign": "yes"}}, "r²SCAN+rVV10_stress": {"about": "The film's stress beyond its crystal's, as the mean of its two faces. It's positive where a face would shrink, and x is along the cell's first axis.", "surface_stress_N_per_m": {"xx": -0.54, "yy": -2.22, "xy": -0.48}}, "levels_eV": {"the_top's_vacuum_over_the_bottom's": {"r²SCAN+rVV10": 0.0, "r²SCAN": 0.0, "PBEsol": 0.0, "LDA": 0.0, "HSE06": 0.0}, "about_the_edges": "Against the vacuum beside each face. The film's own edges are its last filled and first empty levels, wherever in the film they lie. The crystal's edges are those of the bulk, placed by the mean potential at the middle layers' cations, so they leave out surface states and confinement.", "the_film's_own_edges": {"r²SCAN+rVV10": {"top": {"ionisation_energy": 6.17, "electron_affinity": 1.92}, "bottom": {"ionisation_energy": 6.17, "electron_affinity": 1.92}, "gap": 4.25}, "one-shot HSE06": {"top": {"ionisation_energy": 6.84, "electron_affinity": 1.59}, "bottom": {"ionisation_energy": 6.84, "electron_affinity": 1.59}, "gap": 5.25}, "HSE06": {"top": {"ionisation_energy": 6.82, "electron_affinity": 1.65}, "bottom": {"ionisation_energy": 6.82, "electron_affinity": 1.65}, "gap": 5.17}}, "the_crystal's_edges": {"r²SCAN+rVV10": {"top": {"ionisation_energy": 6.36, "electron_affinity": 1.8}, "bottom": {"ionisation_energy": 6.35, "electron_affinity": 1.8}, "gap": 4.55}, "one-shot HSE06": {"top": {"ionisation_energy": 7.09, "electron_affinity": 1.34}, "bottom": {"ionisation_energy": 7.09, "electron_affinity": 1.33}, "gap": 5.76}, "HSE06": {"top": {"ionisation_energy": 7.04, "electron_affinity": 1.38}, "bottom": {"ionisation_energy": 7.04, "electron_affinity": 1.38}, "gap": 5.66}}, "change_in_the_crystal's_ionisation_energy_from_the_bare_film_as_the_faces'_mean": {"r²SCAN+rVV10": -1.59, "one-shot HSE06": -1.58, "HSE06": -1.64, "methods_agree_on_the_sign": "yes"}}, "r²SCAN+rVV10_structure": {"about": "Coordinations are Hoppe's effective ones, with their weighted bond lengths. An anion's charge is Bader's, with its hydrogens'. A face's anions are those down to 1.2 Å under its outer layer of cations.", "space_group_within_0.05_A": "P-1", "its_cut_leaves_two_like_faces": true, "the_crystal": {"coordination": 6.8, "bond_A": 2.125, "bader_charge_e": 2.65, "anions": ["4 O on 3 cations at 2.08 Å, -1.30 e", "4 O on 4 cations at 2.19 Å, -1.35 e"]}, "layers_of_cations_from_the_top": {"coordination": [5.6, 6.5, 6.8, 6.8, 6.5, 5.6], "bond_A": [2.089, 2.13, 2.126, 2.126, 2.13, 2.089], "bader_charge_e": [2.51, 2.6, 2.65, 2.65, 2.6, 2.51]}, "spacings_between_them_A": [2.118, 2.771, 2.234, 2.771, 2.118], "their_changes_from_the_crystal's_percent": [-5.4, -0.4, -0.2, -0.4, -5.4], "each_face's_anions_and_any_foreign_ones_inside": {"top": ["1 O on 2 cations at 1.99 Å, -1.24 e", "2 O on 4 cations at 2.22 Å, -1.38 e", "1 OH on 2 cations at 2.14 Å, -0.69 e"], "bottom": ["1 O on 2 cations at 1.99 Å, -1.24 e", "2 O on 4 cations at 2.22 Å, -1.38 e", "1 OH on 2 cations at 2.14 Å, -0.69 e"], "inside": ["2 N on 4 cations at 2.10 Å, -1.63 e"]}, "cell_A": [[5.183, 0.0, 0.0], [0.0, 5.249, 0.0], [0.0, 0.0, 30.1]], "fractional_positions": {"H": "0.6540 0.6010 0.7669; 0.3449 0.6755 0.2331", "O": "0.7156 0.5092 0.7414; 0.7553 0.9993 0.7408; 0.2428 0.9942 0.6808; 0.2417 0.4939 0.6781; 0.7553 0.4767 0.6580; 0.1553 0.8878 0.5966; 0.3500 0.3803 0.5963; 0.6540 0.7373 0.5701; 0.8510 0.2443 0.5699; 0.2396 0.6480 0.5095; 0.2587 0.1486 0.5088; 0.7400 0.1274 0.4912; 0.7589 0.6280 0.4905; 0.1477 0.0319 0.4301; 0.3447 0.5388 0.4299; 0.6487 0.8959 0.4037; 0.8434 0.3885 0.4034; 0.2435 0.7996 0.3421; 0.7571 0.7824 0.3220; 0.7558 0.2822 0.3192; 0.2433 0.2770 0.2592; 0.2835 0.7670 0.2586", "Hf": "0.5544 0.2177 0.7000; 0.9307 0.7584 0.6991; 0.0376 0.2294 0.6293; 0.4540 0.7251 0.6290; 0.9577 0.8964 0.5372; 0.5415 0.3958 0.5370; 0.4571 0.8803 0.4630; 0.0409 0.3797 0.4628; 0.5446 0.5512 0.3710; 0.9610 0.0469 0.3707; 0.0680 0.5180 0.3009; 0.4443 0.0587 0.3001", "N": "0.7347 0.9799 0.6547; 0.2639 0.2964 0.3453"}}, "run_times": ["a crystal's r²SCAN+rVV10 relaxation in VASP, with steps from PET-MAD (12 atoms): 473 s on 16 vCPUs (AMD EPYC).", "a search of the faces with the learned potential PET-MAD, 7 runs (36 to 38 atoms): 113 to 415 s each on 16 vCPUs (AMD EPYC, Intel Xeon).", "a film's r²SCAN+rVV10 relaxation in VASP, with steps from PET-MAD, 6 runs (36 to 38 atoms): 467 to 1,582 s each on 16 vCPUs (AMD EPYC).", "relaxations with the learned potential PET-MAD, 5 runs (36 to 38 atoms): 23 to 57 s each on 8 vCPUs (AMD EPYC, Intel Xeon).", "a film's single points in VASP, in r²SCAN+rVV10, r²SCAN, PBEsol and the LDA, with Bader's charges by critic2, 2 runs (36 to 38 atoms): 401 to 664 s each on 16 vCPUs (AMD EPYC, Intel Xeon).", "a film's one-shot HSE06 single point in VASP, after one in r²SCAN+rVV10, 2 runs (36 to 38 atoms): 309 to 400 s each on 16 vCPUs (AMD EPYC).", "a film's HSE06 single point in VASP, after one in r²SCAN+rVV10, 2 runs (36 to 38 atoms): 1,178 to 1,501 s each on 32 vCPUs (Intel Xeon).", "a crystal's single points in VASP, in r²SCAN+rVV10, r²SCAN, PBEsol and the LDA, with Bader's charges by critic2 (12 atoms): 158 s on 8 vCPUs (AMD EPYC).", "a crystal's one-shot HSE06 single point in VASP, after one in r²SCAN+rVV10, 2 runs (12 atoms): 101 to 135 s each on 8 vCPUs (AMD EPYC).", "a crystal's HSE06 single point in VASP, after one in r²SCAN+rVV10 (12 atoms): 631 s on 16 vCPUs (AMD EPYC).", "a crystal's single points in VASP, in r²SCAN+rVV10, r²SCAN, PBEsol and the LDA, with Bader's charges by critic2 (12 atoms): 176 s on 16 vCPUs (AMD EPYC).", "a crystal's HSE06 single point in VASP, after one in r²SCAN+rVV10 (12 atoms): 583 s on 32 vCPUs (AMD EPYC).", "a molecule's r²SCAN+rVV10 relaxation in VASP, and its single points in the other functionals, 2 runs (3 to 4 atoms): 344 to 457 s each on 16 vCPUs (AMD EPYC, Intel Xeon)."]}